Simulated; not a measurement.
{"formula": "Pb3ZrTi2O9", "space_group": "Pmm2", "property": "point defect", "of": {"defect": "Al on Ti's site"}, "method": {"name": "HSE06 supercell at one k-point, with the atoms held where r²SCAN left them after a search in PBEsol, and corrected for its size", "program": "VASP 6.6.1, with our DFT code for the band gap and the permittivities, and pydefect 0.10.1 for the correction", "known_error": "Only two deep acceptors' levels were checked, which were 0.06 and 0.13 eV deeper than measured; it binds localised holes less deeply than our study in r²SCAN, by up to 2 eV in the widest gaps."}, "notes": ["Charges from +3 to −1 were calculated, in a supercell of 90 atoms whose images lie 9.6 Å apart. There, at one mean-value k-point, away from Γ, VASP relaxed 15 defect structures with PBEsol, and then, with r²SCAN, the best at each charge that the defect held. A relaxation stops, often at its first step in the second functional, once it is predicted to gain under 4 meV more in the first or 8 meV in the second, and that gain is counted. One that runs out of steps may have up to 50 meV left. The size correction (after Kumagai and Oba) uses a static permittivity of 18 to 131 by axis.", "This Al has no valence electron left to give once the defect's charge is −1, so at +1 the further holes are on the host's atoms. Only the nearest neighbours are listed, so longer bonds may be left out.", "In such a compound of Pb and Ti, HSE06's gap may be too wide as well as too narrow, and the levels' depths err with it.", "The remaining notes are on the crystal's structure and ground state.", "The gap in r²SCAN is typically 20 to 30% too narrow, by our tests."], "caution": "Some of these results are doubtful; see the notes after them.", "values": {"host_band_gap_eV": 3.39, "stable_charges": [1, -1], "further_charges_may_be_stable": true, "transition_levels": [{"charges": "+1/-1", "above_valence_band_eV": 0.17, "below_conduction_band_eV": 3.22}]}, "structure": {"cell": {"a": 3.965, "b": 11.792, "c": 4.367}, "sites": [["Pb", "1a", 0, 0, 0], ["Pb", "2g", 0, 0.3251, 0.0011], ["Zr", "1d", 0.5, 0.5, 0.5586], ["Ti", "2h", 0.5, 0.1622, 0.5511], ["O", "1b", 0, 0.5, 0.6613], ["O", "1c", 0.5, 0, 0.6529], ["O", "1d", 0.5, 0.5, 0.1114], ["O", "2g", 0, 0.1625, 0.6438], ["O", "2h", 0.5, 0.163, 0.1517], ["O", "2h", 0.5, 0.3231, 0.6486]], "relaxed_in": "r²SCAN", "starting_structure": "a calculated one from the Materials Project"}, "ground_state": {"method": "r²SCAN", "program": "our DFT code", "energy_above_hull_meV_per_atom": 23, "magnetic_order": "none"}, "notes_on_the_results": {"notes": ["VASP then ran HSE06 on three of the defect's structures and on the perfect cell, with the atoms held. Those are the states that were stable in r²SCAN or might become so, and the hybrid hasn't tested any other charge. The valence-band top is the perfect cell's highest level, moved by r²SCAN's step from its k-point to the true top, and the gap of 3.4 eV is HSE06's by our DFT code. These values leave out spin–orbit coupling, which narrows the ground state's gap by 0.02 eV.", "As the Fermi level rises through the gap, the defect's charge goes from +1 to −1. (+1/−1) lies 0.17 eV above the valence-band top and 3.22 eV below the conduction-band bottom. It takes more than one electron at once (negative U), and there the charge 0 lies 0.16 eV higher.", "Counting from the valence-band top, the study from r²SCAN's energies, in the same gap, has (0/−1) at 0.15 eV. That study's energy at a charge of 0 isn't plain r²SCAN's, whose self-interaction tends to spread a carrier. The trapped hole's energy is taken from its orbital, as calculated in the same structure without that carrier.", "At a charge of −1, it has 5 O at 1.81 to 2.00 Å, where Ti had 5 O at 1.74 to 2.02 Å. At a charge of +1, it has 6 O at 1.80 to 2.00 Å, where Ti had 5 O at 1.74 to 2.02 Å, and lies 0.6 Å off the site, and one O atom has moved 1.2 Å off its site, and two O have formed a bond of 1.53 Å.", "At a charge of +1, HSE06 leaves a force of 0.8 eV/Å, net of any in the perfect cell, on an atom, so that state might gain up to some tenths of an eV by relaxing.", "No starting structure put a second hole into the first one's distortion, so a state with two may lie lower than any here, which would deepen its level or add one.", "Another form of this crystal is 2 meV per atom lower, so this one may be unstable to a distortion that this supercell can't hold."]}, "run_times": {"this_property": ["Our DFT code, r²SCAN single point (15 atoms, 50 k-points): 11 s on 4 vCPUs (AMD EPYC).", "Our DFT code, HSE06 single point with band energies (15 atoms, 50 k-points, bands at 5 k-points): 1.9 min on 16 vCPUs (AMD EPYC).", "Our DFT code, r²SCAN single point with band energies (15 atoms, 96 k-points, bands at 4 k-points): 15 s on 4 vCPUs (AMD EPYC).", "Our DFT code, r²SCAN DFPT Γ-point phonons, permittivity and Born charges with their ground state (15 atoms, 72 k-points, further k-points of its own for the field's response): 53 s on 16 vCPUs (AMD EPYC).", "Our DFT code, r²SCAN DFPT Γ-point phonons with their ground state (15 atoms, 288 k-points): 2.2 min on 16 vCPUs (AMD EPYC).", "pydefect, finite-size charge corrections, 23 runs: 2 to 8 s each on 4 vCPUs (AMD EPYC), summing to 83 s.", "Its runs, timed or not, include those on the perfect crystal, and the semilocal search for the defect's structures."]}}